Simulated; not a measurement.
{"formula": "Sr2P7I", "space_group": "P2_13", "property": "effective masses", "method": {"name": "r²SCAN+rVV10 without spin–orbit coupling or phonons, as the bare bands' conductivity masses, averaged over each edge's carriers at 300 K", "program": "The DFT code and BoltzTraP2 26.3.1"}, "notes": ["The distance to the next band is the least at one k-point, among the states within 0.1 eV of the edge.", "Coordinates of k are in the reciprocal axes of the conventional cell.", "The remaining notes are on the crystal's structure and ground state.", "The gap in r²SCAN+rVV10 is typically 20 to 30% too narrow, by our tests."], "caution": "Some of these results are doubtful; see the notes after them.", "structure": {"cell": {"a": 9.95}, "sites": [["Sr", "4a", 0.0982, 0.0982, 0.0982], ["Sr", "4a", 0.8454, 0.8454, 0.8454], ["P", "4a", 0.2796, 0.2796, 0.2796], ["P", "12b", 0.0294, 0.6433, 0.0424], ["P", "12b", 0.0363, 0.6431, 0.6894], ["I", "4a", 0.6508, 0.6508, 0.6508]], "relaxed_in": "r²SCAN+rVV10", "starting_structure": "a calculated one from the Materials Project"}, "values": {"electron_mass_mₑ": 3.6, "electron_density_of_states_mass_mₑ": 7.9, "effective_density_of_conduction_states_at_300_K_per_cm3": 5.6e+20, "conduction_bottom_at": "Γ", "distance_to_the_next_conduction_band_eV": 0.0, "hole_mass_mₑ": 2.9, "hole_density_of_states_mass_mₑ": 6.2, "effective_density_of_valence_states_at_300_K_per_cm3": 3.8e+20, "valence_top_at": "near k = (0.3, 0, 0)", "distance_to_the_next_valence_band_eV": 0.0}, "ground_state": {"method": "r²SCAN+rVV10", "program": "dft", "energy_above_hull_meV_per_atom": 0, "magnetic_order": "none"}, "notes_on_the_results": {"notes": ["The remaining notes are on the crystal's structure and ground state.", "Learned potentials relaxed some other structures of this formula and put them higher, and DFT didn't calculate them, so one may still be lower."], "on_the_method": {"known_error": "We have no test on bands as narrow as its electrons', whose masses depend strongly on the functional, and whose real carriers often hop as small polarons, while in our tests the holes' masses of nine semiconductors were 13% off HSE06's."}}, "run_times": {"this_property": ["r²SCAN+rVV10 single point with band energies, 7 runs (40 atoms, 3×3×3 k-mesh): from 16 s (bands at 1 k-point) to 9.3 min (bands at 320 k-points) on 16 vCPUs (AMD EPYC), summing to 23 min.", "BoltzTraP2, band interpolation and Boltzmann transport (40 atoms, 20 bands, 394 irreducible k-points): 7 s on 4 vCPUs (AMD EPYC).", "Together these used 6.3 vCPU-hours."]}}